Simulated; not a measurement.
{"formula": "TiNbMoPd", "space_group": "P4mm", "property": "relaxed structure and formation energy", "method": {"name": "r²SCAN", "program": "dft", "known_error": "On alloys and other crystals with few anions or none in our tests, it missed measured formation enthalpies by 0.05 eV per atom and volumes by 1.5% on average. Its competing phases and elements may have used any of our builds. Put on one zero, their energies agreed within 0.13 meV per atom in nine of ten, but about one magnetic run in fifty ended in another state."}, "notes": ["A learned potential took the relaxation's first steps, and DFT finished it. No distortion of lower symmetry was looked for, except any that an order of spins or orbitals brings, so the crystal may be unstable against one.", "The hull is built from a list of measured and predicted phases of these elements, in the same method. Most of those were relaxed by a learned potential and then loosely by DFT, which in a few left the potential's cell as it was.", "In our tests the cohesive energies of 22 transition metals missed by 0.4 eV per atom on average, and a compound carries its elements' errors in proportion.", "The states at the Fermi level are averaged over about 0.1 eV.", "Our list of phases has no other structure of this formula, so none was compared."], "values": {"formation_energy_eV_per_atom": -0.3, "energy_above_hull_meV_per_atom": 54, "cohesive_energy_eV_per_atom": 5.51, "band_gap_eV": 0.0, "states_at_fermi_level_per_eV_per_atom": 0.77, "unenhanced_sommerfeld_coefficient_mJ_per_K2_per_mol_of_atoms": 1.82, "density_g_per_cm3": 8.81, "volume_Å3_per_atom": 16.16, "magnetic_order": "none", "dimensions_of_bonding": 3, "is_polar": true, "nearest_neighbours_Å": {"Nb–Mo": 2.72, "Ti–Mo": 2.72, "Ti–Pd": 2.77}, "neighbours": {"Ti": "4 Mo at 2.72 Å, 4 Pd at 2.77 Å, 2 Nb at 2.97 and 3.26 Å and 4 Ti at 3.22 Å", "Nb": "4 Mo at 2.72 Å, 4 Pd at 2.84 Å, 2 Ti at 2.97 and 3.26 Å and 4 Nb at 3.22 Å", "Mo": "4 Ti at 2.72 Å, 4 Nb at 2.72 Å, 2 Pd at 3.06 and 3.18 Å and 4 Mo at 3.22 Å", "Pd": "4 Ti at 2.77 Å, 4 Nb at 2.84 Å, 2 Mo at 3.06 and 3.18 Å and 4 Pd at 3.22 Å"}, "lowest_mixture_of_other_formulas": [{"formula": "Ti3Pd5", "space_group": "P4/mmm", "share_of_atoms": 0.286, "formation_energy_eV_per_atom": -0.63, "structure_is_from": "the Materials Project"}, {"formula": "Ti2MoPd", "space_group": "P4/mmm", "share_of_atoms": 0.286, "formation_energy_eV_per_atom": -0.43, "structure_is_from": "OQMD"}, {"formula": "Nb3Mo2", "space_group": "I4/mmm", "share_of_atoms": 0.268, "formation_energy_eV_per_atom": -0.117, "structure_is_from": "Alexandria"}, {"formula": "Nb5Mo4", "space_group": "P-3m1", "share_of_atoms": 0.161, "formation_energy_eV_per_atom": -0.125, "structure_is_by_analogy": true}], "energy_above_that_mixture_meV_per_atom": 54}, "structure": {"cell": {"a": 3.22, "c": 6.235}, "sites": [["Ti", "1a", 0, 0, 0], ["Nb", "1a", 0, 0, 0.477], ["Mo", "1b", 0.5, 0.5, 0.2383], ["Pd", "1b", 0.5, 0.5, 0.7481]], "relaxed_in": "r²SCAN", "before_relaxation": {"source": "a calculated one from the Alexandria database", "space_group": "P4mm", "cell": {"a": 3.231, "c": 6.298}, "sites": [["Ti", "1a", 0, 0, 0], ["Nb", "1a", 0, 0, 0.4739], ["Mo", "1b", 0.5, 0.5, 0.235], ["Pd", "1b", 0.5, 0.5, 0.7476]]}}, "notes_on_the_results": {"notes": ["The formation energy is relative to ω-Ti (lower in r²SCAN than its usual form), bcc Nb, bcc Mo and fcc Pd (ferromagnetic in r²SCAN, unlike the real metal; the moments lower that metal by about 10 meV per Pd atom).", "No lower state came from starting with parallel or opposed spins."]}, "run_times": {"relaxation_and_ground_state": ["The learned potential PET-MAD, first guess at the structure, which DFT may not use (4 atoms): 13 s on 4 vCPUs (AMD EPYC).", "r²SCAN single point, 10 runs: from 6 s (4 atoms, 486 k-points, light settings) to 27 s (8 atoms, 256 k-points, spin-polarised, light settings) on 4 vCPUs (AMD EPYC), summing to 2.2 min.", "r²SCAN relaxation (4 atoms, 576 k-points, 5 steps): 17 s on 4 vCPUs (AMD EPYC).", "r²SCAN relaxation (4 atoms, 3,150 k-points, 6 steps): 16 s on 16 vCPUs (AMD EPYC).", "r²SCAN single point with band energies (4 atoms, 648 k-points, bands at 306 k-points): 15 s on 4 vCPUs (AMD EPYC).", "Together these used 16 vCPU-minutes."]}}